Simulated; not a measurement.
{"formula": "Ca2LaNbO6", "space_group": "Pc", "property": "point defect", "of": {"defect": "Nb vacancy"}, "method": {"name": "r²SCAN supercell at one k-point, searched from several starting structures in PBEsol, corrected for its size, and set against HSE06's band edges", "program": "VASP 6.6.1, with our DFT code for the band edges and the permittivity, and pydefect 0.10.1 for the correction"}, "notes": ["Charges from +3 to −5 were calculated, in a supercell of 80 atoms whose images lie 11.3 Å apart. There, at one mean-value k-point, away from Γ, VASP relaxed 88 defect structures with PBEsol, and then, with r²SCAN, the best at each charge that the defect held. A relaxation stops, often at its first step in the second functional, once it is predicted to gain under 4 meV more in the first or 8 meV in the second, and that gain is counted. One that runs out of steps may have up to 50 meV left. The size correction (after Kumagai and Oba) uses a static permittivity of 25 to 46 by axis.", "Only the nearest neighbours are listed, so longer bonds may be left out.", "The remaining notes are on the crystal's structure and ground state.", "In a wide-gap oxide of Ti, V, Nb, Ta, Mo or W, the gap in r²SCAN is typically 0 to 15% below the measured edge of absorption, by our tests."], "caution": "Some of these results are doubtful; see the notes after them.", "structure": {"cell": {"a": 5.658, "b": 5.903, "c": 9.924, "beta": 124.66}, "sites": [["Ca", "2a", 0, 0.1942, 0], ["Ca", "2a", 0.2284, 0.2478, 0.7461], ["La", "2a", 0.461, 0.3036, 0.4913], ["Nb", "2a", 0.7265, 0.2474, 0.2437], ["O", "2a", 0.0674, 0.0676, 0.2998], ["O", "2a", 0.3893, 0.4273, 0.1934], ["O", "2a", 0.4823, 0.0314, 0.6762], ["O", "2a", 0.617, 0.2978, 0.0165], ["O", "2a", 0.8454, 0.1949, 0.4751], ["O", "2a", 0.9694, 0.4706, 0.8139]], "relaxed_in": "r²SCAN", "starting_structure": "a guess, made by putting other elements into another crystal's structure, and relaxing or resizing it with learned potentials"}, "values": {"stable_charges": null, "transition_levels": null}, "ground_state": {"method": "r²SCAN", "program": "our DFT code", "energy_above_hull_meV_per_atom": 0, "magnetic_order": "none"}, "notes_on_the_results": {"notes": ["The band edges are HSE06's, by our DFT code, 5.1 eV apart. Aligned by the mean electrostatic potential, HSE06's valence-band top lies 0.72 eV below r²SCAN's, and its conduction-band bottom 0.42 eV above r²SCAN's, whose gap is 3.96 eV with the supercell's settings. Unless it is said below, a deep level stays put while those edges move, so its depth changes by that edge's shift.", "The defect's levels aren't settled, since at a charge of −1 a run didn't finish or didn't settle.", "The study goes on without counting those runs of the defect, so none of the numbers below is settled. As the Fermi level rises through the gap, the defect's charge goes from +3 to +2, then 0, then −1, then −3, then −5. (+3/+2) lies 1.15 eV above the valence-band top and 3.95 eV below the conduction-band bottom. (+2/0) lies 1.39 eV above the valence-band top and 3.71 eV below the conduction-band bottom. It takes more than one electron at once (negative U), and there the charge +1 lies 0.17 eV higher. (0/−1) lies 1.68 eV above the valence-band top and 3.42 eV below the conduction-band bottom. (−1/−3) lies 1.75 eV above the valence-band top and 3.35 eV below the conduction-band bottom. It takes more than one electron at once, but there the charge −2 lies 0.09 eV higher, so near that a negative U isn't shown. (−3/−5) lies 2.32 eV above the valence-band top and 2.78 eV below the conduction-band bottom. It takes more than one electron at once (negative U), and there the charge −4 lies 0.31 eV higher.", "At a charge of −5, one La atom nearby moves 1.2 Å towards the site, and then has 5 O at 2.21 to 2.47 Å, while 3 other La atoms move 0.7 to 0.9 Å towards the site. At a charge of −3, one La atom nearby moves 1.3 Å towards the site, and then has 5 O at 2.27 to 2.66 Å, while one other La atom moves 0.7 Å towards the site, and two O have formed a bond of 1.50 Å. At a charge of −1, one O atom nearby moves 1.7 Å, and then has 2 O at 1.47 Å. At a charge of 0, with one unpaired electron and 90% of the atoms' spin on four O, one O atom nearby moves 1.4 Å, and then has 1 O at 1.42 Å, while one other O atom moves 1.1 Å, and 4 atoms have between them formed 2 O–O bonds of 1.43 Å. At a charge of +2, with one unpaired electron and 76% of the atoms' spin on two O, one O atom nearby moves 1.1 Å, and then has 1 O at 1.47 Å, while 4 other O atoms move 0.7 to 0.9 Å, and 6 atoms have between them formed 3 O–O bonds of 1.37 to 1.47 Å.", "Formation energy, not settled: 2.92 eV with the Fermi level in mid-gap (1.93 eV at the valence-band top and −9.83 eV at the conduction-band bottom), under the conditions of growth that favour the defect most, with a chemical potential, counted from the element at 0 K, of −8.77 eV for Nb, in equilibrium with O₂ gas at 1000 K and 1 bar, solid CaO from the Materials Project and solid La₃NbO₇ from the Materials Project. Under the conditions that favour it least, it costs 8.49 eV more. Where the energy is below zero, the defect would form until it had moved the Fermi level.", "At a charge of −4 the defect can capture a hole from the valence-band top, which frees 2.64 eV. Its luminescence isn't settled, since its levels aren't, so these numbers are only for information. The atoms then move, by 6.8 amu^½ Å in mass-weighted distance, and give 2.13 eV to phonons, so the emission peaks at 0.50 eV. Of that relaxation, 0.39 eV is the correction for the cell's size, mostly for the ions' polarisation beyond it. The motion and its forces are only those within the cell. By the forces that set off that motion, the phonons' mean energy is 6 meV, and so the Huang–Rhys factor is 330. That makes the band 0.28 eV wide at half its height in the cold, and 0.78 eV at 300 K. The two states' parabolas cross 0.03 eV up, which is the classical barrier to capture without light. Any error in HSE06's gap passes into these energies. This capture is at the level (−3/−4), 2.64 eV above the valence-band top and 2.47 eV below the conduction-band bottom. That isn't among the levels above, since the state at a charge of −4 misses being stable by 0.31 eV where it comes nearest. In that state, with one unpaired electron and 92% of the atoms' spin on two O, one La atom nearby moves 1.0 Å towards the site, and then has 5 O at 2.21 to 2.58 Å, while 3 other La atoms move 0.6 to 0.9 Å towards the site.", "At a charge of +3 and −1 at least one starting structure didn't settle, or rearranged the whole cell, and is left out. At a charge of −3 or above, the vacancy's holes can bond the anions around it in many ways. So further starting structures brought those anions together, or moved one towards the empty site. The most promising new structures, if any, were also relaxed in r²SCAN, and count where it finds them clearly lower. A still lower one isn't ruled out. At a charge of −5 the correction for the cell's size is 2.4 eV. It takes the charge as a point, and hasn't been tested here at so high a charge, so what rests on that state is less sure than usual."], "on_the_method": {"known_error": "This sort of defect wasn't checked systematically, but donors' levels deeper than 0.1 eV were 0.4 eV from measured ones on average, and anion vacancies' 0.6 eV; formation energies were 0.5 eV off for Schottky and Frenkel pairs, nearly all in halides, and a like calculation of neutral oxygen vacancies was 0.8 eV off."}}, "run_times": {"this_property": ["Our DFT code, r²SCAN single point (20 atoms, 36 k-points): 14 s on 4 vCPUs (AMD EPYC).", "Our DFT code, HSE06 single point with band energies (20 atoms, 24 k-points, bands at 3 k-points): 99 s on 16 vCPUs (AMD EPYC).", "Our DFT code, r²SCAN single point with band energies (20 atoms, 80 k-points, bands at 4 k-points): 27 s on 4 vCPUs (AMD EPYC).", "Our DFT code, r²SCAN DFPT Γ-point phonons, permittivity and Born charges with their ground state (20 atoms, 36 k-points, further k-points of its own for the field's response): 48 s on 16 vCPUs (AMD EPYC).", "pydefect, finite-size charge corrections, 93 runs: 2 to 4 s each on 4 vCPUs, summing to 4.4 min.", "Its runs, timed or not, include those on the perfect crystal, and any on an element, but not those behind its hull of competing phases."]}}